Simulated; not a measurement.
{"formula": "Sr2CuO3", "space_group": "Immm", "property": "surface energy and band edges", "of": {"face": "(1 0 1)", "termination": "Sr, with O at 0.67 Å beneath it as cut"}, "method": {"name": "r²SCAN on a slab, with HSE06 for the band edges that are marked so", "program": "dft", "known_error": "Magnets with a gap are untested, and on ten faces of other crystals ionisation energies were on average 0.8 eV too low in r²SCAN and 0.4 eV off in HSE06, and up to 1.7 and 1.1 too low."}, "notes": ["The slab was started in the crystal's magnetic order, and no other was tried at the face.", "The band edges are the crystal's own, and leave out the face's states in the gap.", "The moments are sizes, for each element's outermost atoms, however deep those lie. Each is within a sphere whose radius is about 0.4 of its atom's shortest bond, so a change in that bond at the face changes the value by that alone.", "The cut breaks 23.4 Sr–O (2.56 to 2.63 Å) bonds per nm², for the two new faces together.", "The slab's atoms weren't shaken in DFT, so any distortion that orders the orbitals at the face may have been missed. In our tests with a U on six faces whose ions have a choice of orbitals, shaking lowered two surface energies, by 12 and 23%.", "The slab is bare and stoichiometric. A learned potential (PET-OMat) chose its cut and starting positions, from which r²SCAN relaxed it, with its middle held. A reconstruction may have been missed.", "The remaining notes are on the crystal's structure and ground state.", "r²SCAN can choose the wrong magnetic order, or give one to a crystal that really has none."], "caution": "Some of these results are doubtful; see the notes after them.", "values": {"surface_energy_J_per_m2": 1.28, "ionisation_energy_eV": 1.68, "electron_affinity_eV": 0.54, "ionisation_energy_hse06_eV": 2.63, "electron_affinity_hse06_eV": -0.5, "gap_at_face_eV": 0.87, "empty_surface_states_below_conduction_bottom_eV": 0.27, "tensile_surface_stress_averaged_over_directions_N_per_m": 0.3, "outer_atoms_move_out_from_slab_middle_A": {"Sr": -0.2}, "moment_within_spheres_of_topmost_atoms_μB": {"Cu": 0.5}, "their_moment_within_spheres_in_the_crystal_μB": {"Cu": 0.46}}, "structure": {"cell": {"a": 3.51, "b": 3.915, "c": 12.639}, "sites": [["Sr", "4i", 0, 0, 0.3528], ["Cu", "2a", 0, 0, 0], ["O", "2d", 0.5, 0, 0.5], ["O", "4i", 0, 0, 0.1544]], "relaxed_in": "r²SCAN", "starting_structure": "a measured one from the Crystallography Open Database", "slab": {"atoms": 72, "thickness_A": 20.3, "surface_cell": {"a": 6.84, "b": 7.83, "gamma": 73.4}}}, "ground_state": {"method": "r²SCAN", "program": "dft", "energy_above_hull_meV_per_atom": 0, "magnetic_order": "antiferromagnetic"}, "notes_on_the_results": {"notes": ["The ionisation energy lies outside the usual range, so it may be wrong.", "The remaining notes are on the crystal's structure and ground state.", "Without a U, the gap in r²SCAN of a compound with moments on an open d shell can be several times too narrow."]}, "run_times": {"this_property": ["The learned potential PET-OMat, first guess at the structure, which DFT may not use (12 atoms): 8 s on 4 vCPUs (Intel Xeon).", "The learned potential PET-OMat, screening and relaxations of candidate slabs, 3 runs (at most 96 atoms): from 46 s (1 face) to 2.3 min (12 faces) on 16 vCPUs, summing to 3.9 min.", "r²SCAN relaxation in a fixed cell, 8 runs (spin-polarised, cell with vacuum): from 40 s (24 atoms, 16 k-points, 3 steps) to 96 min (72 atoms, 12 k-points, 10 steps) on 16 vCPUs, summing to 3.5 h.", "r²SCAN single point, 10 runs (spin-polarised): from 19 s (24 atoms, 16 k-points, cell with vacuum) to 5.1 min (24 atoms, 624 k-points) on 16 vCPUs (AMD EPYC), summing to 17 min.", "r²SCAN single point, 4 runs (spin-polarised): from 15 s (12 atoms, 4×4×4 k-mesh) to 28 s (24 atoms, 9 k-points, cell with vacuum) on 4 vCPUs (AMD EPYC), summing to 81 s.", "r²SCAN single point (72 atoms, 48 k-points, spin-polarised, cell with vacuum): 19 min on 32 vCPUs (AMD EPYC).", "r²SCAN single point with band energies, 2 runs (spin-polarised, cell with vacuum): 64 s (36 atoms, 16 k-points, bands at 38 k-points) and 3.6 min (72 atoms, 9 k-points, bands at 20 k-points) on 16 vCPUs (AMD EPYC).", "r²SCAN single point with band energies (12 atoms, 36 k-points, bands at 1 k-point, spin-polarised): 12 s on 4 vCPUs (AMD EPYC).", "HSE06 single point with band energies (12 atoms, 36 k-points, bands at 7 k-points, spin-polarised): 2.1 min on 16 vCPUs (AMD EPYC).", "HSE06 single point, 3 runs (spin-polarised, cell with vacuum): from 7.7 min (24 atoms, 9 k-points) to 2.8 h (48 atoms, 6 k-points) on 16 vCPUs (AMD EPYC), summing to 3.3 h.", "Together these used 127 vCPU-hours.", "These runs were for 4 cuts of its faces together."]}}